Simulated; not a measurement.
{"fragment": "cyclo[CH2CH2CH2CH2CH2CH2]", "formula": "C6H12", "face": "Ni(111)", "about": "Part of a network of reactions for the thermal atomic layer deposition of Ni on itself. The slab was cut from the crystal at rev-vdW-DF2's lattice (a = 3.497 Å), and is 6.1 Å thick, with its lowest 50% of atoms held. It's a magnet in rev-vdW-DF2, with up to 0.7 μB on an atom, and the learned potentials that proposed its structures take no spin. In rev-vdW-DF2's tests of this slab with Cl, CO and an adatom, a finer k-mesh than the energies' moved an energy of adsorption by up to 0.01 eV (0.8%), a wider cell (where the site was the same) by 0.007 eV (0.4%), and more held layers by 0.01 eV (0.6%), where the percentages are of those energies' mean size. r²SCAN+rVV10 makes the clean slab a stronger magnet than rev-vdW-DF2 does (0.81 μB an atom against 0.65), and can stand apart on it: counted from CH₄ and H₂, it puts a C atom 0.48 eV higher, against at most 0.13 on the pure metals without spin.", "method": "Plane-wave PAW DFT. rev-vdW-DF2 made the structures and vibrations, from starts that learned potentials proposed, and r²SCAN+rVV10, optB88-vdW and RPBE are single points on those structures. optB88-vdW is close kin to rev-vdW-DF2, so their agreement shows little, and RPBE has no dispersion, so it binds large fragments too weakly. A star marks what is adsorbed. Each fragment is alone in its cell on a clean face, where a film that grows is crowded and rough. Energies are electronic, with no zero-point energy unless they say so. The slab is Ni64, with its lowest 32 atoms held, in a cell of 0.85 nm² by 25 Å, with a dipole correction. Its k-mesh is 2×2 shifted for structures and 3×3 shifted for energies, which are extrapolated from a Gaussian smearing of 0.2 eV. Each energy had a search for lower electronic states. rev-vdW-DF2's also tested for a magnet, and the other methods have spin only where it found one. Free molecules and solids were relaxed in rev-vdW-DF2 too, in cells and meshes of their own, and each method has one cutoff for them and the slab. Atoms count as bonded within 1.22 times the sum of their covalent radii plus 0.1 Å, and hollows of different stacking aren't told apart. Wavenumbers are with the slab held still, so by the reduced mass the stretch of a bond to one of its atoms is too low, by up to about half where that atom is much the lighter.", "search": "The learned potential PET-MAD relaxed 112 starts, which were made by docking it at random sites. It then tried 96 changes to the lowest. Another learned potential relaxed 144 more starts. DFT relaxed 5 of the proposed structures.", "known_errors": ["Against 9 binding energies of H, O and small molecules on Ru, Rh and Ir, derived from measurements, the mean absolute error was 0.33 eV (29% of the mean size) in rev-vdW-DF2, 0.49 (43%) in r²SCAN+rVV10, 0.33 (29%) in optB88-vdW and 0.29 (25%) in RPBE. In rev-vdW-DF2, all of them were too strong. RPBE's error is mostly that of NH₃ and two alkanes, which it binds too weakly or not at all. In rev-vdW-DF2, 7 differences between them of over 0.2 eV (0.61 on average) were 25% off, and 100% had the right sign. So rev-vdW-DF2 missed our pass mark (0.2 eV and 25%, with differences under 50% off and 85% right in sign). Trends between faces are barely tested. No measured case had a halogen, a precursor or a large ligand, or was on Mo or a compound.", "A random 75 early fragments were searched again, about three times as hard and from another seed. In rev-vdW-DF2 that found a state over 0.1 eV lower (3% of a mean formation energy) in 6 of them, by at most 0.8 eV. The larger ones among them had had about 50 to 65 starts on PET-MAD, where later ones have 112."], "adsorption_energy_eV": {"reaction": "cyclo[CH2CH2CH2CH2CH2CH2](g) → cyclo[CH2CH2CH2CH2CH2CH2]*", "rev-vdW-DF2": -0.6, "r²SCAN+rVV10": -0.73, "optB88-vdW": -0.72, "RPBE": 0.37, "range": "1.10 eV, 182% of their mean size (0.13 eV without RPBE)", "signs": "differ, but only by RPBE's"}, "formation_energy_eV": {"reaction": "6 CH4(g) → cyclo[CH2CH2CH2CH2CH2CH2]* + 6 H2(g)", "rev-vdW-DF2": 3.21, "r²SCAN+rVV10": 3.62, "optB88-vdW": 3.1, "RPBE": 5.08, "range": "1.98 eV, 53% of their mean size (0.52 eV without RPBE)", "signs": "agree"}, "desorption": {"about": "Whole, by detailed balance with an ideal gas, assuming that every collision sticks with no barrier, on 15 sites a nm². It may react sooner. The adsorbate's atoms vibrate harmonically on a rigid slab, with imaginary modes and those under 50 cm⁻¹ raised to that, which understates the entropy of what is loosely bound.", "°C": [200, 300, 400], "rev-vdW-DF2_zero_point_change_on_adsorbing_eV": -0.06, "free_energy_of_adsorption_at_10_Pa_eV": {"rev-vdW-DF2": [0.48, 0.7, 0.92], "r²SCAN+rVV10": [0.35, 0.57, 0.8], "optB88-vdW": [0.36, 0.58, 0.8]}, "log10_rate_constant_per_s": {"rev-vdW-DF2": [9.0, 10.1, 10.8], "r²SCAN+rVV10": [7.7, 9.0, 9.8], "optB88-vdW": [7.7, 9.0, 9.9], "range": [1.3, 1.1, 1.0]}, "unbound_at_this_structure_or_too_weakly_bound_for_a_rate_in": ["RPBE"]}, "in_rev-vdW-DF2": {"bonded": "no bond to the slab", "bonds_to_the_slab_Å": "none, and the nearest contact is 2.12 Å", "own_bonds_Å": {"C1–C4": 1.53, "C4–C7": 1.53, "C7–C10": 1.53, "C10–C13": 1.53, "C1–C16": 1.53, "C13–C16": 1.53}, "bader_charge_e": 0.0, "bader_charges_e": {"C1": 0.03, "C4": 0.04, "C7": 0.03, "C10": 0.04, "C13": 0.03, "C16": 0.04}, "work_function_eV": {"clean": 5.33, "with_it": 4.6}, "moment_of_the_cell_μB": {"clean": 41.45, "with_it": 41.3}, "largest_move_of_a_slab_atom_Å": 0.02, "wavenumbers_cm-1": "40 50 52 80 82 85 235 236 371 424 424 502 754 755 793 854 855 868 869 1005 1014 1020 1021 1084 1093 1122 1200 1201 1243 1243 1280 1301 1302 1305 1338 1339 1375 1376 1387 1420 1420 1436 2653 2658 2677 2902 2902 2907 2943 2945 2946 2958 2959 2960", "structure_Å": "C1 0.00 0.00 3.25; H2 0.00 -1.05 3.58; H3 -0.01 -0.05 2.13; C4 -1.27 0.72 3.70; H5 -2.16 0.21 3.30; H6 -1.34 0.67 4.80; C7 -1.26 2.19 3.27; H8 -2.17 2.71 3.62; H9 -1.32 2.22 2.15; C10 0.00 2.92 3.71; H11 0.01 3.00 4.81; H12 0.00 3.95 3.32; C13 1.26 2.19 3.26; H14 1.31 2.23 2.14; H15 2.17 2.71 3.60; C16 1.27 0.72 3.69; H17 1.36 0.67 4.79; H18 2.16 0.21 3.28"}, "run_times": ["a search for a fragment's poses with the learned potential PET-MAD (82 atoms): 662 s on 16 vCPUs (AMD EPYC).", "relaxations with a learned potential, and not DFT (82 atoms): 24 s on one shared H100.", "rev-vdW-DF2 relaxation of a slab, 6 runs (64 to 82 atoms): 78 to 716 s each on 16 vCPUs (AMD EPYC, Intel Xeon).", "rev-vdW-DF2 single point on a slab, with a search for lower electronic states, 3 runs (64 to 82 atoms): 123 to 379 s each on 16 vCPUs (AMD EPYC, Intel Xeon).", "r²SCAN+rVV10 single point on a slab, with a search for lower electronic states, 2 runs (64 to 82 atoms): 859 to 1,257 s each on 16 vCPUs (AMD EPYC, Intel Xeon).", "optB88-vdW single point on a slab, with a search for lower electronic states, 2 runs (64 to 82 atoms): 291 to 463 s each on 16 vCPUs (AMD EPYC, Intel Xeon).", "RPBE single point on a slab, with a search for lower electronic states, 2 runs (64 to 82 atoms): 187 to 190 s each on 16 vCPUs (AMD EPYC, Intel Xeon).", "rev-vdW-DF2 force constants of an adsorbate by finite differences in the DFT code, 3 runs (82 atoms): 815 to 1,008 s each on 16 vCPUs (AMD EPYC)."]}